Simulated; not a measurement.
{"formula": "Ti2FeIr", "space_group": "Fm-3m", "property": "phonon-limited electrical resistivity", "method": {"name": "An attempt at harmonic phonons and their coupling to each spin's electrons by linear response in PBEsol, without spin–orbit coupling, and then at the Boltzmann equation with the spins held as they came out, whose result our own script scales to the converged plasma energies", "program": "dft"}, "notes": ["Its metals are perfectly ordered here, and a real alloy of them may not be. The resistivity is the ordered model's. Scattering by disorder is left out, and can far outweigh the phonons', so the disordered alloy's may be many times higher.", "Magnons and disorder of the spins are left out. They add to the resistivity and mix the two spins' currents, the more so the nearer the ordering temperature is, which isn't calculated here. Spin–orbit coupling, which mixes the spins, is left out too, and may matter with Ir.", "These numbers are for spins that are held in order, which can itself make directions differ. If the real crystal orders only below 300 K, or not at all, then at 300 K its current isn't polarised, and any disordered moments may scatter more than the phonons do.", "It's in PBEsol since we don't run r²SCAN's linear response on magnets.", "The remaining notes are on the crystal's structure and ground state.", "r²SCAN can give a metal moments that are too large, or that the real one lacks, and can choose the wrong order."], "caution": "Some of these results are doubtful; see the notes after them.", "values": {"resistivity_300K_microohm_cm": null}, "structure": {"cell": {"a": 6.106}, "sites": [["Ti", "8c", 0.25, 0.25, 0.25], ["Fe", "4a", 0, 0, 0], ["Ir", "4b", 0.5, 0.5, 0.5]], "relaxed_in": "r²SCAN", "starting_structure": "a calculated one from the Open Quantum Materials Database"}, "ground_state": {"method": "r²SCAN", "program": "dft", "energy_above_hull_meV_per_atom": 0, "magnetic_order": "ferromagnetic"}, "notes_on_the_results": {"notes": ["No value is given. PBEsol loses or turns 44% of its moments, so the response would be of another state than the ground state's. Either state may be the real one.", "The run's numbers follow all the same. They may be far off.", "The DFT code relaxed the crystal again in PBEsol, starting from the ground state's magnetic order, where its volume is 3.6% smaller. The moments within its atoms' spheres are 49% below the ground state's, and its net moment is 0.77 μB per formula unit, against the ground state's 0.88. Linear response gave its harmonic phonons and their coupling to each spin's electrons, on a mesh that stands for a supercell 13 Å wide.", "With the spins held as they came out, the Boltzmann equation gives a perfect crystal 15.2 μΩ cm from phonons at 300 K. The mean free path, weighted by the current, is 13.6 nm.", "Carriers, in PBEsol: those of the majority spin have a plasma energy of 3.88 eV and 0.52 states per eV per atom, with λ = 0.49 and λ_tr = 0.52. Those of the minority have a plasma energy of 2.61 eV and 0.12 states per eV per atom, with λ = 0.17 and λ_tr = 0.19. λ_tr counts each collision by how much it turns the current.", "By Ziman's formula, each spin's conductivity goes as its plasma energy squared over λ_tr. If only phonons scatter, and no collision flips a spin, the current's spin polarisation is then −13%.", "By Drude's formula, the resistivity is scaled from the plasma energies on the Fermi surface's mesh to the converged ones. On half as many points along each axis of that mesh, it differs by 6%. For any spin that carries much of the current, the full mesh's density of states is within 3% of the converged one. The phonons' own mesh wasn't refined. The phonons were calculated directly at none of the wavevectors that would double the primitive cell, so an instability there could be missed."], "on_the_method": {"known_error": "It leaves out magnons and disorder of the spins, and in our tests it gave 0.24 to 0.79 times the measured resistivities of seven magnets that are ordered at 300 K, and Fe's current a polarisation of 21%, against 77% measured in a film (arXiv:2412.20531). Those runs had passed the checks that this one failed."}}, "run_times": {"this_property": ["PBEsol single point (4 atoms, 6×6×6 k-mesh, spin-polarised): 4 s on 4 vCPUs (Intel Xeon).", "PBEsol relaxation, 2 runs (4 atoms, spin-polarised, 5 steps): 7 s (9×9×9 k-mesh) and 23 s (16×16×16 k-mesh) on 4 vCPUs (Intel Xeon).", "PBEsol DFPT electron–phonon coupling with its ground state and Boltzmann resistivity (4 atoms, 9×9×9 k-mesh, 3×3×3 q-mesh, 24×24×24 fine k- and q-mesh, spin-polarised): 7.5 min on 16 vCPUs (Intel Xeon).", "Together these used 2.0 vCPU-hours."]}}